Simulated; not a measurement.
{"formula": "Fe4Co", "space_group": "C2/m", "property": "magnetic moments under pressure", "method": {"name": "r²SCAN, from cells of slightly less and more volume with the shape and atoms relaxed, at 0 K", "program": "dft", "known_error": "In our tests of r²SCAN on three strongly magnetic metals, the net moment's fall with pressure was within 12% of the measured one in two of them, but three times too small in YFe₂, and in 29 crystals whose d ln m/d ln V was 1 or more, another meta-GGA found no magnetic order in half, and typically differed by a factor of two in the rest."}, "notes": ["The remaining notes are on the crystal's structure and ground state.", "r²SCAN puts the magnetic metals Cr, Fe and Co too low in energy beside many of their compounds, so one that has been made can seem unstable, most of all where that element is among its competing phases.", "r²SCAN can give a metal moments that are too large, or that the real one lacks, and can choose the wrong order."], "caution": "The crystal's structure or ground state is in some doubt; see the notes after the results.", "values": {"log_moment_slope_with_log_volume": 0.48, "hydrostatic_bulk_modulus_GPa": 190}, "structure": {"cell": {"a": 11.688, "b": 4.023, "c": 2.474, "beta": 97.94}, "sites": [["Fe", "4i", 0.1997, 0, 0.8061], ["Fe", "4i", 0.401, 0, 0.6117], ["Co", "2a", 0, 0, 0]], "relaxed_in": "r²SCAN", "starting_structure": "a calculated one from the Alexandria database"}, "ground_state": {"method": "r²SCAN", "program": "dft", "energy_above_hull_meV_per_atom": 26, "magnetic_order": "ferromagnetic"}, "notes_on_the_results": {"notes": ["With 2% less and more volume (steps of 0.02 in ln V), and the shape and atoms relaxed, in the same magnetic order, the pressure changes by +3.99 and −3.61 GPa, which is a bulk modulus of 190 GPa. Each 1% of volume changes a by 0.31%, b by 0.33% and c by 0.35%, and the angles too.", "The integral of the spin density's size, which is 2.80 μB per atom, changes by −0.95% when squeezed and by +0.95% when stretched, so d ln m/d ln V is 0.48. The net moment changes by −0.087 and +0.088 μB per formula unit.", "The remaining notes are on the crystal's structure and ground state.", "The crystal lies 26 meV per atom above another structure of this formula, one from Alexandria in space group I4/mmm."]}, "run_times": {"this_property": ["r²SCAN relaxation in a fixed cell, 7 runs (5 atoms, 1,600 k-points, spin-polarised): from 18 s (2 steps) to 28 s (4 steps) on 16 vCPUs (AMD EPYC), summing to 2.6 min."]}}